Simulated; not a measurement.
{"formula": "AgF2", "space_group": "Cmce", "property": "electronic permittivity and Born charges", "method": {"name": "HSE06 perturbation theory, with the ions held, on the structure from r²SCAN, in its magnetic order and averaged over that order's domains", "program": "dft", "known_error": "In our tests of HSE06 on 15 magnetic insulators, beside four in which it gave no value or didn't finish, the electronic permittivity was typically 6% from the measured one, and no crystal's mean error was much over 10%, except in two compounds of Eu, whose values were 20 and 51% too high, but no tested crystal had a moment on a 4d or 5d metal."}, "notes": ["The indices and the reflectance, at normal incidence, hold well below the gap and above the vibrations, and the polarisability is by Clausius and Mossotti's relation. A single permittivity is a mean over directions, and the single index and the reflectance follow from the mean electronic permittivity. The principal indices are listed lowest first, and the birefringence is their spread.", "Tensors have x along a and y in the plane of a and b, and a Born tensor is that of the atom at its site's listed position, with a row for each direction of the field.", "The structure's stability wasn't tested in HSE06.", "The remaining notes are on the crystal's structure and ground state.", "r²SCAN can choose the wrong magnetic order, or give one to a crystal that really has none."], "caution": "Some of these results are doubtful; see the notes after them.", "values": {"electronic_permittivity": 3.76, "refractive_index": 1.94, "principal_refractive_indices": [1.609, 2.047, 2.118], "birefringence": 0.509, "reflectance_below_the_gap": 0.102, "electronic_polarisability_Å3_per_formula_unit": 4.78, "electronic_permittivity_tensor": [[4.49, 0, 0], [0, 2.59, 0], [0, 0, 4.19]], "born_charges_e": [{"site": "Ag", "mean": 2.48, "tensor": [[2.86, 0, 0], [0, 1.85, 0.27], [0, 0.82, 2.72]]}, {"site": "F", "mean": -1.24, "tensor": [[-1.43, 0, -0.79], [0, -0.92, 0], [-0.75, 0, -1.36]]}]}, "structure": {"cell": {"a": 5.653, "b": 5.722, "c": 5.173}, "sites": [["Ag", "4a", 0, 0, 0], ["F", "8e", 0.25, 0.1473, 0.25]], "relaxed_in": "r²SCAN", "starting_structure": "a calculated one from the Materials Project"}, "ground_state": {"method": "r²SCAN", "program": "dft", "energy_above_hull_meV_per_atom": 0, "magnetic_order": "antiferromagnetic"}, "notes_on_the_results": {"notes": ["Where the gap without exact exchange is narrow or closed, as it is here, HSE06's electronic permittivity can be far off.", "The remaining notes are on the crystal's structure and ground state.", "The crystal's relaxation began in space group P2_1/c with 6 atoms in the primitive cell, and ended within 0.03 Å of the higher symmetry of space group Cmce.", "Without a U, the gap in r²SCAN of a compound with moments on an open d shell can be several times too narrow."]}, "run_times": {"this_property": ["HSE06 single point (6 atoms, 96 k-points, spin-polarised): 1.7 min on 16 vCPUs (AMD EPYC).", "HSE06 DFPT permittivity and Born charges with their ground state (6 atoms, 96 k-points, 384-point k-mesh for the field's response in a reduced basis, 3×3×3 k-mesh for the exact exchange in that response, spin-polarised): 34 min on 16 vCPUs (AMD EPYC).", "Together these used 9.5 vCPU-hours."]}}